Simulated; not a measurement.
{"formula": "K3Sr2TcO6", "space_group": "C2/m", "property": "relaxed structure and formation energy", "method": {"name": "r²SCAN", "program": "dft", "known_error": "On oxides and halides in our tests, it missed measured formation enthalpies by 0.07 eV per atom and volumes by 1% on average. Its competing phases and elements may have used any of our builds. Put on one zero, their energies agreed within 0.13 meV per atom in nine of ten, but about one magnetic run in fifty ended in another state."}, "notes": ["A learned potential took the relaxation's first steps, and DFT finished it. No distortion of lower symmetry was looked for, except any that an order of spins or orbitals brings, so the crystal may be unstable against one.", "The hull is built from a list of measured and predicted phases of these elements, in the same method. Most of those were relaxed by a learned potential and then loosely by DFT, which in a few left the potential's cell as it was.", "In our tests the cohesive energies of 22 transition metals missed by 0.4 eV per atom on average, and a compound carries its elements' errors in proportion.", "The density takes Tc's mass number as 98.", "A label such as K1 counts that element's sites, in the structure's order.", "The formation energy is relative to bcc K, fcc Sr (ferromagnetic in r²SCAN, unlike the real metal; the moments lower that metal by about 8 meV per Sr atom), hcp Tc and O₂ molecules.", "Our list of phases has no other structure of this formula, so none was compared.", "Technetium has no stable isotope, so this crystal is radioactive.", "Its gap is called direct or indirect in the zone of the magnetic cell, which is twice as large as the crystal's primitive cell and folds its bands.", "r²SCAN can choose the wrong magnetic order, or give one to a crystal that really has none."], "caution": "Some of these results are doubtful; see the notes after them.", "structure": {"cell": {"a": 6.067, "b": 10.455, "c": 6.429, "beta": 108.8}, "sites": [["K", "2a", 0, 0, 0], ["K", "4g", 0, 0.3384, 0], ["Sr", "4h", 0, 0.1657, 0.5], ["Tc", "2d", 0, 0.5, 0.5], ["O", "4i", 0.2805, 0, 0.6908], ["O", "8j", 0.197, 0.3647, 0.6863]], "relaxed_in": "r²SCAN", "before_relaxation": {"source": "a calculated one from the Alexandria database", "space_group": "C2/m", "cell": {"a": 6.114, "b": 10.598, "c": 6.49, "beta": 108.4}, "sites": [["K", "2a", 0, 0, 0], ["K", "4g", 0, 0.3389, 0], ["Sr", "4h", 0, 0.1671, 0.5], ["Tc", "2d", 0, 0.5, 0.5], ["O", "4i", 0.286, 0, 0.686], ["O", "8j", 0.2007, 0.3622, 0.6886]]}}, "values": {"formation_energy_eV_per_atom": -2.12, "energy_above_hull_meV_per_atom": 24, "cohesive_energy_eV_per_atom": 4.57, "band_gap_eV": 0.43, "gap_is_direct": false, "least_direct_gap_eV": 0.45, "density_g_per_cm3": 4.19, "volume_Å3_per_atom": 16.08, "magnetic_order": "antiferromagnetic", "kind_of_order_is_decided_in_this_method": true, "net_moment_μB_per_formula_unit": 0.0, "dimensions_of_bonding": 3, "is_polar": false, "nearest_neighbours_Å": {"Tc–O": 1.98, "Sr–O": 2.46, "K–O": 2.62}, "neighbours": {"K1": "6 O (4 at 2.66 and 2 at 3.00 Å)", "K2": "6 O (2 at 2.62, 2 at 2.67 and 2 at 3.09 Å)", "Sr": "6 O (2 at 2.46, 2 at 2.50 and 2 at 2.52 Å)", "Tc": "6 O (4 at 1.98 and 2 at 2.08 Å) [TcO₆ octahedron]", "O1": "1 Tc at 2.08 Å, 2 Sr at 2.46 Å and 3 K (2 at 2.62 and 1 at 3.00 Å)", "O2": "1 Tc at 1.98 Å, 2 Sr at 2.50 and 2.52 Å and 3 K (1 at 2.66, 1 at 2.67 and 1 at 3.09 Å)"}, "shortest_distances_of_other_pairs_Å": {"K–K": 3.38, "Sr–Sr": 3.47, "Sr–Tc": 3.49, "K–Tc": 3.63, "K–Sr": 3.64}, "lowest_mixture_of_other_formulas": [{"formula": "K4TcO5", "space_group": "I4", "share_of_atoms": 0.476, "formation_energy_eV_per_atom": -1.722, "structure_is_from": "Alexandria"}, {"formula": "SrO", "space_group": "Fm-3m", "share_of_atoms": 0.286, "formation_energy_eV_per_atom": -2.976, "structure_is_from": "the Materials Project"}, {"formula": "K5Tc2O6", "space_group": "C2/c", "share_of_atoms": 0.155, "formation_energy_eV_per_atom": -1.645, "structure_is_by_analogy": true}, {"formula": "Sr2TcO4", "space_group": "I4/mmm", "share_of_atoms": 0.083, "formation_energy_eV_per_atom": -2.622, "structure_is_from": "the Materials Project"}], "energy_above_that_mixture_meV_per_atom": 24}, "notes_on_the_results": {"notes": ["Through its 6 O, Sr shares edges with 3 Sr and 3 Tc. Through its 6 O, Tc shares edges with 6 Sr. That count leaves out K.", "Without a U, the gap in r²SCAN of a compound with moments on an open d shell can be several times too narrow."]}, "run_times": {"relaxation_and_ground_state": ["The learned potential PET-MAD, first guess at the structure, which DFT may not use (12 atoms): 13 s on 4 vCPUs (AMD EPYC).", "r²SCAN single point, 5 runs (12 atoms): from 13 s (100 k-points, light settings) to 23 s (120 k-points, spin-polarised, light settings) on 4 vCPUs (Intel Xeon), summing to 91 s.", "r²SCAN single point, 12 runs (spin-polarised): from 10 s (12 atoms, 128 k-points, light settings) to 43 s (48 atoms, 36 k-points, light settings) on 16 vCPUs (Intel Xeon), summing to 3.8 min.", "r²SCAN relaxation (12 atoms, 200 k-points, spin-polarised, 9 steps): 69 s on 16 vCPUs (Intel Xeon).", "r²SCAN single point with band energies, 2 runs (24 atoms, 108 k-points, spin-polarised): 46 s (bands at 50 k-points) and 1.7 min (bands at 120 k-points) on 16 vCPUs (Intel Xeon).", "Together these used 2.1 vCPU-hours."]}}